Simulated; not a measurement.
{"formula": "RuP2", "space_group": "Pnnm", "property": "relaxed structure and formation energy", "method": {"name": "r²SCAN", "program": "dft", "known_error": "On compounds other than oxides and halides in our tests, it missed measured formation enthalpies by 0.06 eV per atom and volumes by 1.6% on average. Its competing phases and elements may have used any of our builds. Put on one zero, their energies agreed within 0.13 meV per atom in nine of ten, but about one magnetic run in fifty ended in another state."}, "notes": ["A learned potential took the relaxation's first steps, and DFT finished it. No distortion of lower symmetry was looked for, except any that an order of spins or orbitals brings, so the crystal may be unstable against one.", "The hull is built from a list of measured and predicted phases of these elements, in the same method. Most of those were relaxed by a learned potential and then loosely by DFT, which in a few left the potential's cell as it was.", "In our tests the cohesive energies of 22 transition metals missed by 0.4 eV per atom on average, and a compound carries its elements' errors in proportion.", "The formation energy is relative to hcp Ru and black P (measured enthalpies usually start from red P or else from white P, which lies higher).", "Our list of phases has no other structure of this formula, so none was compared."], "caution": "Some of these results are doubtful; see the notes after them.", "structure": {"cell": {"a": 5.116, "b": 5.902, "c": 2.896}, "sites": [["Ru", "2a", 0, 0, 0], ["P", "4g", 0.1628, 0.3736, 0]], "relaxed_in": "r²SCAN", "before_relaxation": {"source": "a measured one from the Crystallography Open Database", "space_group": "Pnnm", "cell": {"a": 5.117, "b": 5.892, "c": 2.871}, "sites": [["Ru", "2a", 0, 0, 0], ["P", "4g", 0.1617, 0.3727, 0]]}}, "values": {"formation_energy_eV_per_atom": -0.69, "energy_above_hull_meV_per_atom": 0, "cohesive_energy_eV_per_atom": 5.05, "band_gap_eV": 0.62, "gap_is_direct": false, "least_direct_gap_eV": 1.12, "density_g_per_cm3": 6.19, "volume_Å3_per_atom": 14.58, "magnetic_order": "none", "dimensions_of_bonding": 3, "is_polar": false, "nearest_neighbours_Å": {"P–P": 2.24, "Ru–P": 2.36}, "neighbours": {"Ru": "6 P (2 at 2.36 and 4 at 2.37 Å) and 2 Ru at 2.90 Å [RuP₆ octahedron, angles 75 to 105°]", "P": "1 P at 2.24 Å and 3 Ru (1 at 2.36 and 2 at 2.37 Å)"}, "lowest_mixture_of_other_formulas": [{"formula": "RuP3", "space_group": "P-1", "share_of_atoms": 0.667, "formation_energy_eV_per_atom": -0.606, "structure_is_from": "the Materials Project"}, {"formula": "RuP", "space_group": "Pnma", "share_of_atoms": 0.333, "formation_energy_eV_per_atom": -0.631, "structure_is_from": "the Materials Project"}], "energy_above_that_mixture_meV_per_atom": -76}, "measured": ["Measured at an unlisted temperature: a = 5.117 Å, b = 5.892 Å and c = 2.871 Å (Acta Chemica Scandinavica A 31, 253, 1977; COD 9009913). The relaxed volume is 1.0% larger. In the measured cell, the relaxed fractional coordinates put every atom within 0.01 Å of its measured place.", "Measured: density 6.261 g/cm³ (x-ray).", "Measured: density 6.26 g/cm³ (loellingite, 298 K).", "Measured: density 6.256 g/cm³ (loellingite, 298 K).", "Measured: optical gap 0.8 eV (300 K, direct).", "Measured: optical gap 0.8 eV (298 K).", "Measured: volume 14.42 Å³/atom (diffraction)."], "notes_on_the_results": {"notes": ["With a gap as narrow as this crystal's, r²SCAN can put the wrong valley lowest, as it does in Ge.", "Through its 6 P, Ru shares edges with 2 Ru, and corners with 8 Ru (Ru–P–Ru 123°).", "The relaxed crystal is itself among the listed phases, one from the Materials Project, and the Materials Project or the COD lists a sample in its space group.", "No moments survive from a start with parallel spins.", "The band gap is indirect, from a point near k = (0.49, 0.5, 0.14) to a point near k = (0, 0, 0.22). The least direct gap lies at a point near k = (0, 0.27, 0.24). Here k is in the reciprocal axes of the conventional cell.", "At its size, the gap in r²SCAN is typically 20 to 40% too narrow, by our tests, and can be under half the real one."]}, "run_times": {"relaxation_and_ground_state": ["r²SCAN single point, 3 runs (6 atoms): from 6 s (108 k-points, spin-polarised) to 8 s (480 k-points) on 4 vCPUs (Intel Xeon), summing to 21 s.", "r²SCAN relaxation (6 atoms, 216 k-points, 6 steps): 11 s on 4 vCPUs (Intel Xeon).", "r²SCAN single point with band energies, 3 runs (6 atoms, 270 k-points): from 7 s (bands at 43 k-points) to 9 s (bands at 257 k-points) on 4 vCPUs (Intel Xeon), summing to 23 s.", "Together these used 3.7 vCPU-minutes."]}}